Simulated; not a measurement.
{"formula": "CdV2O6", "space_group": "C2/m", "property": "electric field gradients and quadrupole couplings", "method": {"name": "r²SCAN", "program": "dft", "known_error": "In our tests on 74 crystals, 83 quadrupole couplings of various elements lay typically 10% from the measured ones, and within 25% four times in five, though small ones can be far off."}, "notes": ["The gradients are for atoms at rest. Vzz is the tensor's principal value of largest size. A coupling is the size of eQVzz/h, for the isotope's tabulated quadrupole moment Q (Stone, IAEA, INDC(NDS)-0833, 2021). A site's number counts its element's sites in the structure's order.", "The remaining notes are on the crystal's structure and ground state.", "In our tests on thirteen oxides of pentavalent V, the gap in r²SCAN was from 13% narrower than the measured one to 30% wider, and more often wider."], "caution": "Some of these results are doubtful; see the notes after them.", "values": {"sites": {"Cd": {"Vzz_1e21_V_per_m2": 6.37, "asymmetry": 0.61}, "V": {"Vzz_1e21_V_per_m2": 1.56, "asymmetry": 0.71, "Vzz_axis": "along b", "isotope": "51V", "quadrupole_coupling_size_MHz": 1.96, "highest_NQR_line_MHz": 0.398}, "O1": {"Vzz_1e21_V_per_m2": -2.91, "asymmetry": 0.16, "isotope": "17O", "quadrupole_coupling_size_MHz": 1.8, "highest_NQR_line_MHz": 0.537}, "O2": {"Vzz_1e21_V_per_m2": -4.79, "asymmetry": 0.85, "isotope": "17O", "quadrupole_coupling_size_MHz": 2.96, "highest_NQR_line_MHz": 0.804}, "O3": {"Vzz_1e21_V_per_m2": -5.27, "asymmetry": 0.45, "isotope": "17O", "quadrupole_coupling_size_MHz": 3.26, "highest_NQR_line_MHz": 0.944}}}, "structure": {"cell": {"a": 9.895, "b": 3.593, "c": 7.074, "beta": 102.87}, "sites": [["Cd", "2a", 0, 0, 0], ["V", "4i", 0.2346, 0, 0.674], ["O", "4i", 0.0844, 0, 0.7325], ["O", "4i", 0.2477, 0, 0.3963], ["O", "4i", 0.3605, 0, 0.8777]], "relaxed_in": "r²SCAN", "starting_structure": "a calculated one from the Materials Project"}, "ground_state": {"method": "r²SCAN", "program": "dft", "energy_above_hull_meV_per_atom": 0, "magnetic_order": "none"}, "notes_on_the_results": {"notes": ["By Löwdin's projections, V's d orbitals hold 3.22 electrons, and dxy + dx²−y² − (dxz + dyz)/2 − dz² is +0.19, with z along the axis of Vzz. These counts move charge from anions to cations, so they compare only between sites with like neighbours, and to about 0.03 electron. A positive imbalance makes Vzz more positive, but uneven p orbitals, which aren't counted, often outweigh it.", "Where the asymmetry is near 1, Vzz's sign and axis say little."]}, "run_times": {"this_property": ["r²SCAN single point with electric field gradients (9 atoms, 384 k-points): 17 s on 4 vCPUs (AMD EPYC).", "r²SCAN single point (9 atoms, 384 k-points): 13 s on 4 vCPUs (AMD EPYC).", "Together these used 2.0 vCPU-minutes."]}}